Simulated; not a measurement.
{"step": "cyclo[C(CH2)CHCHCHCH]* → cyclo[C(CH)CHCHCHCH]* + H*", "face": "δ-Ni₂Si(100)", "about": "Part of a network of reactions for the thermal atomic layer deposition of Ni2Si on itself. The slab was cut from the crystal at rev-vdW-DF2's lattice (a = 5.016, b = 3.715, c = 7.040 Å), and is 6.9 Å thick, with its lowest 44% of atoms held and Ni outermost. In rev-vdW-DF2 it had the lowest surface energy, by only 1 to 3%, of 57 endings of 9 low-index faces that aren't polar, each in its smallest cell, at chemical potentials midway between those of the film's equilibria with its two neighbouring solids. In rev-vdW-DF2's tests of this slab with Cl, CO and an adatom, a finer k-mesh than the energies' moved an energy of adsorption by up to 0.007 eV (0.5%), a wider cell (where the site was the same) by 0.009 eV (0.7%), and more held layers by 0.07 eV (5.0%), where the percentages are of those energies' mean size. The film is taken to be this form of the crystal, though it may grow in another, or be amorphous.", "method": "Plane-wave PAW DFT in our DFT code. rev-vdW-DF2 made the structures and vibrations, from starts that learned potentials proposed, and r²SCAN+rVV10, optB88-vdW and RPBE are single points on those structures. optB88-vdW is close kin to rev-vdW-DF2, so their agreement shows little, and RPBE has no dispersion, so it binds large fragments too weakly. A star marks what is adsorbed. Each fragment is alone in its cell on a clean face, where a film that grows is crowded and rough. Energies are electronic, with no zero-point energy unless they say so. The slab is Ni48Si24, with its lowest 32 atoms held, in a cell of 1.05 nm² by 22.5 Å, with a dipole correction. Its k-mesh is 2×2 shifted for structures and 3×3 for energies, which are extrapolated from a Gaussian smearing of 0.2 eV. Each energy had a search for lower electronic states. rev-vdW-DF2's also tested for a magnet, and the other methods have spin only where it found one. Wavenumbers are with the slab held still, so by the reduced mass the stretch of a bond to one of its atoms is too low, by up to about half where that atom is much the lighter. Reactants and products are each at their lowest found, and apart, from runs that aren't among those timed here. Free molecules and solids were relaxed in rev-vdW-DF2 too, in cells and meshes of their own, and each method has one cutoff for them and the slab. Atoms count as bonded within 1.22 times the sum of their covalent radii plus 0.1 Å, and hollows of different stacking aren't told apart.", "search": "The learned potential PET-MAD began 18 scans and 40 guesses with the bonds half made, and refined the lowest, which it also tried at 24 other places. Another learned potential climbed from 32 copies of the lowest tops. DFT tried 2 of the lowest paths, and a lower one may exist. Moves between sites and conformers are taken to be faster than the step. One calculator jumped between all these structures, which is the likely cause of any warning on its trajectory's energy.", "known_errors": ["Against 15 barriers of small molecules on Ru, Rh, Ir and NiAl, derived from measurements (three are those of functionals that match molecular beams, one of them RPBE), the mean absolute error was 0.41 eV (46% of the mean size) in rev-vdW-DF2, 0.50 (55%) in r²SCAN+rVV10, 0.35 (39%) in optB88-vdW and 0.16 (18%) in RPBE. On average rev-vdW-DF2 put the 7 from the gas 0.56 eV (77%) too low, the 5 splittings on the surface 0.29 eV (31%) too low and the 3 recombinations 0.28 eV (22%) too high. In rev-vdW-DF2, 29 differences between them of over 0.2 eV (0.87 on average) were 58% off, and 86% had the right sign. So rev-vdW-DF2 missed our pass mark (0.2 eV and 25%, with differences under 50% off and 85% right in sign). RPBE met it. Trends between faces are barely tested. No measured case had a halogen, a precursor or a large ligand, or was on Mo or a silicide.", "A random 162 steps were searched again on PET-MAD alone, about three times as hard and from another seed. In rev-vdW-DF2 its top was over 0.1 eV lower (about 14% of a typical barrier) in 24, and that much higher in 11. Only 10 of the lower ones were converged saddles that lead to the products, and those were at most 0.5 eV lower.", "As a test of the program alone, VASP made r²SCAN+rVV10 single points on the same structures for 1099 steps of smaller fragments without spin. Its barriers differed from our DFT code's by a mean 0.004 eV (0.6% of their mean size), and by at most 0.03."], "outcome": "The top is a saddle that was converged on DFT's forces, with a negative curvature along its mode. DFT relaxations from its two sides gave the structures before and after it. Those could stop at 0.05 eV/Å, so either may be a shelf and no true minimum.", "top_above_the_reactants_eV": {"rev-vdW-DF2": 1.22, "r²SCAN+rVV10": 1.25, "optB88-vdW": 1.27, "RPBE": 1.35, "range": "0.13 eV, 10% of their mean size (0.05 eV without RPBE)"}, "top_above_the_free_molecule_eV": {"rev-vdW-DF2": -1.51, "r²SCAN+rVV10": -1.79, "optB88-vdW": -1.31, "RPBE": 0.02, "range": "1.81 eV, 156% of their mean size (0.48 eV without RPBE)", "signs": "too near zero to tell"}, "reaction_energy_eV": {"rev-vdW-DF2": 0.67, "r²SCAN+rVV10": 0.58, "optB88-vdW": 0.7, "RPBE": 0.65, "range": "0.12 eV, 18% of their mean size (0.12 eV without RPBE)", "signs": "agree"}, "rates": {"about": "By transition-state theory, at kT/h over the highest in free energy of the top and the two sides, with no tunnelling, diffusion or count of equivalent paths. Where two fragments meet, a constant is per site, and is to be multiplied by both coverages. The adsorbate's atoms vibrate harmonically on a rigid slab, with imaginary modes and those under 50 cm⁻¹ raised to that, which understates the entropy of what is loosely bound.", "°C": [200, 300, 400], "forward": {"rev-vdW-DF2_zero_point_change_to_the_top_eV": -0.16, "rev-vdW-DF2_prefactor_over_the_top_at_300_°C_per_s": "6.5e+12", "log10_rate_constant_per_s": {"rev-vdW-DF2": [1.4, 3.4, 4.9], "r²SCAN+rVV10": [1.1, 3.2, 4.7], "optB88-vdW": [0.8, 3.0, 4.5], "RPBE": [0.1, 2.3, 4.0], "range": [1.3, 1.1, 0.9], "range_without_RPBE": [0.6, 0.4, 0.4]}}, "backward": {"rev-vdW-DF2_zero_point_change_to_the_top_eV": -0.06, "rev-vdW-DF2_prefactor_over_the_top_at_300_°C_per_s": "8.6e+12", "log10_rate_constant_per_s": {"rev-vdW-DF2": [7.6, 8.6, 9.3], "r²SCAN+rVV10": [6.3, 7.5, 8.4], "optB88-vdW": [7.4, 8.4, 9.2], "RPBE": [6.1, 7.4, 8.2], "range": [1.5, 1.2, 1.1], "range_without_RPBE": [1.3, 1.1, 0.9]}}, "from_the_gas": {"about": "Of an ideal gas that is trapped at every collision, and then either leaves or takes this step, on 15 sites a nm².", "collisions_per_site_and_s_at_10_Pa": [9100.0, 8300.0, 7700.0], "log10_chance_per_collision": {"rev-vdW-DF2": [0.0, 0.0, 0.0], "r²SCAN+rVV10": [0.0, 0.0, 0.0], "optB88-vdW": [0.0, 0.0, 0.0], "RPBE": [-4.2, -4.3, -4.3], "range": [4.2, 4.3, 4.3], "range_without_RPBE": [0.0, 0.0, 0.0]}}}, "in_rev-vdW-DF2": {"apart": {"cyclo[C(CH2)CHCHCHCH]*": "C to 1 Ni (×6)", "cyclo[C(CH)CHCHCHCH]*": "C to 1 Ni and 1 Si; C to 1 Ni (×3)", "H*": "H to 2 Ni"}, "along_the_path": {"before": {"eV_against_the_top_on_the_structures_mesh": -1.07, "parting_C1–H3_Å": 1.09, "bonded": "C to 1 Ni (×6)"}, "top": {"eV_against_the_top_on_the_structures_mesh": 0.0, "parting_C1–H3_Å": 2.07, "bonded": "C to 2 Ni; H to 1 Ni; C to 1 Ni (×4)"}, "after": {"eV_against_the_top_on_the_structures_mesh": -0.07, "parting_C1–H3_Å": 2.81, "bonded": "C to 2 Ni; H to 1 Ni and 1 Si; C to 1 Ni (×4)"}}, "at_the_top": {"bonds_to_the_slab_Å": {"C1–Ni(s)": [1.9, 2.05], "H3–Ni(s)": [1.48], "C5–Ni(s)": [2.16], "C7–Ni(s)": [2.18], "C9–Ni(s)": [2.07], "C11–Ni(s)": [2.08]}, "own_bonds_Å": {"C1–C4": 1.43, "C4–C5": 1.46, "C5–C7": 1.42, "C7–C9": 1.47, "C4–C11": 1.45, "C9–C11": 1.43}, "bader_charge_e": -0.55, "bader_charges_e": {"C1": -0.28, "C4": -0.04, "C5": -0.11, "C7": -0.1, "C9": -0.11, "C11": -0.11}, "work_function_eV": {"clean": 4.95, "with_it": 4.47}, "d_band_centre_of_the_bonded_atoms_when_clean_eV": -1.48, "largest_move_of_a_slab_atom_Å": 0.5, "wavenumbers_cm-1": "286i 97 128 191 246 286 310 337 389 504 548 562 643 687 734 745 784 795 830 898 970 1005 1027 1044 1174 1248 1262 1302 1375 1385 1895 2938 3104 3114 3121 3129", "structure_Å": "C1 0.00 0.00 1.27; H2 -0.05 0.92 1.88; H3 -1.84 -0.89 1.54; C4 0.98 -0.97 1.66; C5 2.41 -0.74 1.72; H6 2.87 0.25 1.82; C7 3.06 -1.99 1.87; H8 4.10 -2.14 2.13; C9 2.03 -3.02 2.01; H10 2.20 -4.00 2.45; C11 0.76 -2.39 1.85; H12 -0.22 -2.80 2.10; Ni(s) 0.37 1.05 -0.46; Ni(s) -1.43 -0.56 0.15; Ni(s) 3.10 -1.40 -0.22; Ni(s) 1.35 -3.27 0.06"}}, "notes": ["No barrier was sought between the gas and its adsorbed state."], "run_times": ["a search for a fragment's poses with the learned potential PET-MAD (84 atoms): 532 s on 16 vCPUs (AMD EPYC).", "a search for a step's saddles with the learned potential PET-MAD (84 atoms): 978 s on 16 vCPUs (AMD EPYC).", "rev-vdW-DF2 search for a saddle and its ends in our DFT code, with the learned potential PET-MAD choosing the steps (84 atoms): 660 s on 16 vCPUs (AMD EPYC).", "rev-vdW-DF2 relaxation of a slab in our DFT code (72 atoms): 23 s on 16 vCPUs (AMD EPYC).", "rev-vdW-DF2 single point on a slab in our DFT code, with a search for lower electronic states, 3 runs (72 to 84 atoms): 21 to 459 s each on 16 vCPUs (AMD EPYC, Intel Xeon).", "r²SCAN+rVV10 single point on a slab in our DFT code, with a search for lower electronic states, 2 runs (72 to 84 atoms): 89 to 201 s each on 16 vCPUs (AMD EPYC).", "optB88-vdW single point on a slab in our DFT code, with a search for lower electronic states, 2 runs (72 to 84 atoms): 32 to 58 s each on 16 vCPUs (AMD EPYC).", "RPBE single point on a slab in our DFT code, with a search for lower electronic states, 2 runs (72 to 84 atoms): 26 to 50 s each on 16 vCPUs (AMD EPYC).", "searches for saddles and their ends with a learned potential, and not DFT (84 atoms): 28 s on one shared H100.", "rev-vdW-DF2 force constants of an adsorbate by finite differences in our DFT code, 2 runs (84 atoms): 590 to 849 s each on 16 vCPUs (AMD EPYC, Intel Xeon)."]}